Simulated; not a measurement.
{"formula": "Pd2CuGa8", "space_group": "C2/m", "property": "optical response and colour of a metal", "method": {"name": "r²SCAN", "program": "dft", "known_error": "In our tests on 21 metals, its reflectance near 633 nm missed the measured one by 4 percentage points in the median, but by 19 to 28 in copper, TiN and AuAl₂, and in an earlier test by 38 in VN."}, "notes": ["The spectrum is that of independent particles, without local fields or spin–orbit coupling. The free electrons' damping isn't calculated, but taken as 0.1 eV. The transitions between bands are smeared by 0.1 eV, and their lifetimes, which would smooth peaks and dips, are left out.", "A reflectance is a flat surface's at normal incidence, and the colour is that of its mirror reflection in daylight. They and ε are means over polarisations. The film is free-standing and has that mean ε, and the sunlight is AM1.5G. The sphere is far smaller than the wavelength, and a value for a range is a mean over photon energy.", "The lowest plasmon is taken as the first energy at which ε₁ rises through zero with an ε₂ under 2, or under 5 if that zero is sharp. The strongest peak of energy loss can lie far higher. Over 8 eV ε₁ often grazes zero, so the plasmon can be many eV wide, and another zero could have counted. Its energy hasn't been tested against measurement."], "structure": {"cell": {"a": 12.238, "b": 4.275, "c": 9.164, "beta": 128.8}, "sites": [["Pd", "4i", 0.0724, 0, 0.7872], ["Cu", "2a", 0, 0, 0], ["Ga", "4i", 0.1412, 0, 0.5848], ["Ga", "4i", 0.1999, 0, 0.3625], ["Ga", "4i", 0.2759, 0, 0.1484], ["Ga", "4i", 0.4966, 0, 0.8514]], "relaxed_in": "r²SCAN", "starting_structure": "a calculated one from the Alexandria database"}, "values": {"unscreened_plasma_energy_of_free_electrons_eV": 5.32, "least_unscreened_plasma_energy_over_polarisations_eV": 4.13, "polarisation_of_plasmon_and_onset": "in the direction in which the crystal conducts best", "lowest_plasmon_eV": 14.19, "interband_onset_eV": null, "reflectance_percent": {"450 nm": 70, "550 nm": 69, "633 nm": 70, "650 nm": 69}, "permittivity_at_633_nm": {"ε1": -13, "ε2": 33}, "interband_ε2": {"0.5 eV": 83, "0.75 eV": 67, "1 eV": 54, "1.25 eV": 44, "1.5 eV": 37, "2 eV": 31, "3 eV": 14, "5 eV": 6.0}, "plasmonic_quality_−ε1/ε2_at_633_nm": 0.4, "colour_CIELAB": {"L*": 87, "a*": 0, "b*": 0, "C*": 0}, "sunlight_absorbed_by_an_opaque_piece_percent": 29, "daylight_through_a_10_nm_film_percent": 14, "width_of_hyperbolic_range_eV": 0.0, "absorption_of_a_small_sphere_in_water_um2_per_um3": {"400 to 700 nm": 10, "700 to 1350 nm": 3.1}, "mean_interband_ε2_from_800_to_2500_nm": 55}, "ground_state": {"method": "r²SCAN", "program": "dft", "energy_above_hull_meV_per_atom": 59, "magnetic_order": "none"}, "notes_on_the_results": {"notes": ["The free electrons' plasma energy is 5.32 eV (6.3 along b, 5.3 at 8° from c and 4.1 nearly perpendicular to the bc plane). The plasmon is given for light polarised in the direction in which the crystal conducts best. With the transitions between bands, the lowest plasmon lies at 14.19 eV, where that polarisation's ε₁ rises through zero and ε₂, with the free electrons' part, is 0.51.", "For light polarised in the direction in which the crystal conducts best, the ε₂ of the transitions between bands is already over 1 at 0.3 eV, the lowest energy that is looked at, so no onset is given. A clear window, in which it stays under 1 just above the plasmon, is looked for only where the plasmon lies under 5 eV.", "At 633 nm, by axis, ε is −21 + 28i along b, −18 + 34i at 16° from c and −0.43 + 35i at 23° from a. Depending on the polarisation, the reflectance runs from 63 to 74%, a contrast of 11 points.", "The absorption of a small sphere of it in water has no strong, clear peak between 0.5 and 5 eV, but rises to 85 μm² per μm³ by 5 eV. The sphere's plasmon needs ε₁ near −3.5 and a small ε₂.", "From 1.22 eV to 1.94 eV, ε₁ is negative for one polarisation and positive for another, and that is the widest of several such stretches. But to count as hyperbolic it has to be larger in size than ε₂ in both, and no such range is 0.05 eV wide. Within that stretch it comes nearest at 1.52 eV, where ε is −26 + 36i along b and 8.9 + 32i at 28° from a."]}, "run_times": {"this_property": ["r²SCAN single point with independent-particle optics (11 atoms, 300 k-points, 147 bands, k·p interpolation between the k-points): 56 s on 16 vCPUs (AMD EPYC)."]}}